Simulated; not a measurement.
{"formula": "Sc3MgCo2", "space_group": "P4/mmm", "property": "electric field gradients and quadrupole couplings", "method": {"name": "r²SCAN", "program": "dft", "known_error": "In our tests on 74 crystals, none a known magnet or with a U, 83 quadrupole couplings lay typically 10% from the measured ones, but small ones can be far off, and in four salts with nearly degenerate d orbitals Fe's Mössbauer splittings were mostly 1.6 to 3 times too large."}, "notes": ["The gradients are for atoms at rest. Vzz is the tensor's principal value of largest size. A coupling is the size of eQVzz/h, for the isotope's tabulated quadrupole moment Q (Stone, IAEA, INDC(NDS)-0833, 2021). A site's number counts its element's sites in the structure's order.", "The gradients are those of the magnetic state, whose order, uneven filling of the orbitals or slight distortion can give a site a gradient or an asymmetry that the structure's symmetry forbids. Where it makes a site's atoms differ, the largest is given. An NQR line leaves out the hyperfine field of that order, which would split it.", "The remaining notes are on the crystal's structure and ground state.", "r²SCAN can give a metal moments that are too large, or that the real one lacks, and can choose the wrong order."], "caution": "Some of these results are doubtful; see the notes after them.", "values": {"sites": {"Sc1": {"Vzz_1e21_V_per_m2": -0.41, "asymmetry": 0.0, "Vzz_axis": "along c (towards a neighbouring Sc)", "isotope": "45Sc", "quadrupole_coupling_size_MHz": 2.17, "highest_NQR_line_MHz": 0.465}, "Sc2": {"Vzz_1e21_V_per_m2": 1.22, "asymmetry": 0.0, "Vzz_axis": "along c", "isotope": "45Sc", "quadrupole_coupling_size_MHz": 6.5, "highest_NQR_line_MHz": 1.39}, "Mg": {"Vzz_1e21_V_per_m2": -0.79, "asymmetry": 0.0, "isotope": "25Mg", "quadrupole_coupling_size_MHz": 3.78, "highest_NQR_line_MHz": 1.14}, "Co": {"Vzz_1e21_V_per_m2": 0.56, "asymmetry": 0.0, "isotope": "59Co", "quadrupole_coupling_size_MHz": 5.69, "highest_NQR_line_MHz": 1.22}}}, "structure": {"cell": {"a": 3.174, "c": 10.942}, "sites": [["Sc", "1a", 0, 0, 0], ["Sc", "2g", 0, 0, 0.2819], ["Mg", "1d", 0.5, 0.5, 0.5], ["Co", "2h", 0.5, 0.5, 0.1486]], "relaxed_in": "r²SCAN", "starting_structure": "a calculated one, made by putting other elements into a structure from the Materials Project or the Crystallography Open Database and relaxing it with the learned potential PET-OMat"}, "ground_state": {"method": "r²SCAN", "program": "dft", "energy_above_hull_meV_per_atom": 0, "magnetic_order": "ferromagnetic"}, "notes_on_the_results": {"notes": ["At Mg and Co, a coarser mesh of k-points may change the gradient by up to a quarter, or by 0.04 × 10²¹ V/m² where it is small."]}, "run_times": {"this_property": ["r²SCAN single point with electric field gradients, 2 runs (6 atoms, spin-polarised): 22 s (1,568 k-points) and 50 s (3,610 k-points) on 16 vCPUs (AMD EPYC)."]}}